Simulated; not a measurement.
{"formula": "ScVO2(SeO3)2", "space_group": "P2_1/c", "property": "Bader charges", "method": {"name": "r²SCAN, with Bader's analysis of the density", "program": "our DFT code", "known_error": "In our tests on over 100 crystals, our DFT code's and VASP's mean charges of an element differed by 0.01 e in the median, and by about 0.3 e at most, in perchlorates, where our DFT code's match a calculation with all the electrons."}, "notes": ["Sites are numbered by element in the order of the structure's list, and are given only where an element's atoms differ by 0.05 e or more.", "A Bader charge is not an oxidation state: in a salt it's usually smaller, and in an alloy it also counts how the atoms share the space.", "Our own script averages the atoms' charges, and gives any maximum of the density on a bond between two like atoms of a non-metal or metalloid to those atoms.", "The remaining notes are on the crystal's structure and ground state.", "A real form can lie above another if it is made at high pressure or temperature. DFT can also misrank two forms, as r²SCAN puts rutile above anatase, and hcp Co above bcc.", "In our tests on thirteen oxides of pentavalent V, the gap in r²SCAN was from 13% narrower than the measured one to 30% wider, and more often wider."], "caution": "The crystal's structure or ground state is in some doubt; see the notes after the results.", "structure": {"cell": {"a": 6.621, "b": 15.919, "c": 6.683, "beta": 92.87}, "sites": [["Sc", "4e", 0.0584, 0.1983, 0.3555], ["V", "4e", 0.3314, 0.0166, 0.3152], ["Se", "4e", 0.0417, 0.1049, 0.851], ["Se", "4e", 0.4338, 0.684, 0.9731], ["O", "4e", 0.0247, 0.1766, 0.0361], ["O", "4e", 0.07, 0.1818, 0.6776], ["O", "4e", 0.1205, 0.0688, 0.3676], ["O", "4e", 0.2088, 0.5809, 0.6926], ["O", "4e", 0.2511, 0.6836, 0.1374], ["O", "4e", 0.37, 0.2177, 0.3828], ["O", "4e", 0.4242, 0.0618, 0.1301], ["O", "4e", 0.4956, 0.5723, 0.9694]], "relaxed_in": "r²SCAN", "starting_structure": "a measured one from the Crystallography Open Database"}, "values": {"mean_charges_e": {"Sc": 2.19, "V": 2.25, "Se": 2.14, "O": -1.09}, "charges_of_unlike_sites_e": {"O1": -1.18, "O2": -1.19, "O3": -1.02, "O4": -1.12, "O5": -1.16, "O6": -1.16, "O7": -0.75, "O8": -1.14}, "mean_basin_volumes_Å3": {"Sc": 8.4, "V": 7.4, "Se": 16.3, "O": 15.5}}, "ground_state": {"method": "r²SCAN", "program": "our DFT code", "energy_above_hull_meV_per_atom": 7, "magnetic_order": "none"}, "notes_on_the_results": {"notes": ["The remaining notes are on the crystal's structure and ground state.", "The crystal lies 7 meV per atom above another structure of this formula, a measured one (COD 4336278) in space group P2_1/c too but with its atoms arranged differently."]}, "run_times": {"this_property": ["Our DFT code, r²SCAN single point with Bader charges (48 atoms, 60 k-points): 38 s on 16 vCPUs (AMD EPYC)."]}}